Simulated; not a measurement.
{"formula": "Pb2SeBr2", "space_group": "R-3m", "property": "refractive index and optical absorption", "method": {"name": "r²SCAN+rVV10 by independent particles, moved to HSE06's gap, without excitons, local fields, phonons or spin–orbit coupling", "program": "dft", "known_error": "In our tests on 54 crystals with direct gaps over 1.2 eV, it missed the refractive index measured below the gap by 3% on average, while Abbe numbers were about a quarter too high, and absorption near the edge was often only half the measured."}, "notes": ["Local fields would lower the index and the absorption most for light polarised perpendicular to its layers. In our tests on four layered semiconductors, that index less the one within the layers was 0.2 to 0.6 too high, so a large birefringence may be half the real one, and a small one many times too small or of the wrong sign. If p, d or f levels of Pb form a band edge, spin–orbit coupling mixes them, which can brighten a weak or forbidden transition, though not one that parity forbids, and can shrink the spread between polarisations.", "The onsets share the error of HSE06's gap. In our tests on ten halides of Tl or Pb, HSE06 without spin–orbit coupling missed the measured gap by 0.3 eV on average, either way.", "In our tests on five halides of Tl or Pb, HSE06's gap with the coupling was 0.4 to 1.0 eV narrower than the measured one.", "The remaining notes are on the crystal's structure and ground state.", "Without spin–orbit coupling, the gap in r²SCAN+rVV10 of a compound of Pb, Bi or Po can be far wider than the real one, as it is in PbTe and Bi₂Te₃.", "With spin–orbit coupling a gap in r²SCAN+rVV10 is usually too narrow, so it needn't be nearer the real one than the gap without."], "caution": "Some of these results are doubtful; see the notes after them.", "values": {"refractive_index_at_long_wavelengths": 2.73, "electronic_permittivity": 7.44, "refractive_index_at_589_nm": 3.05, "refractive_index_at_589_nm_by_polarisation": {"across c": 3.09, "along c": 2.98}, "birefringence_at_long_wavelengths": 0.09, "birefringence_at_589_nm": 0.104, "abbe_number": null, "onset_of_direct_absorption_at_1_per_μm_eV": 2.57, "onset_above_band_gap_eV": 0.57, "onset_of_direct_absorption_at_10_per_μm_eV": 3.09, "direct_absorption_at_589_nm_per_μm": 0.25, "efficiency_of_an_ideal_solar_cell_0.5_μm_thick_by_direct_absorption_percent": 12.3}, "structure": {"cell": {"a": 4.362, "c": 29.621}, "sites": [["Pb", "6c", 0, 0, 0.3934], ["Se", "3a", 0, 0, 0], ["Br", "6c", 0, 0, 0.2161]], "relaxed_in": "r²SCAN+rVV10", "starting_structure": "a calculated one from the Alexandria database"}, "ground_state": {"method": "r²SCAN+rVV10", "program": "dft", "energy_above_hull_meV_per_atom": 34, "magnetic_order": "none"}, "notes_on_the_results": {"notes": ["Every transition is moved up by 0.30 eV, which makes the least direct gap 2.00 eV, as in HSE06. That is also its band gap.", "The transition across r²SCAN+rVV10's least direct gap, at Γ, is weak: its Kane energy 2|p|²/m is 0.50 eV, as a mean over polarisations (0.00 across c and 1.5 along c). The first transition at that point whose mean Kane energy is 1 eV or more lies 1.09 eV higher.", "Direct absorption that is under 1 per μm, but can still matter in a thick piece, begins at the least direct gap of 2.00 eV.", "Some polarisation reaches 1 per μm at 2.19 eV, and at 2.73 eV all of them do, a spread of 0.53 eV. By axis, it is first reached at 2.73 eV across c and 2.19 eV along c.", "Up to 9 eV, the mean ε₂, smoothed by 0.1 eV, has a peak of 27 at 4.1 eV.", "Light of 589 nm lies above the direct gap, so the index there is the real part of a complex one, which we haven't tested and which can change fast with the wavelength. The mean index rises by 0.3064 from 656 to 486 nm, for an Abbe number of 6.7, which doesn't count, since the crystal absorbs at or near those wavelengths.", "Sunlight (AM1.5G) offers 14.5 mA/cm² above the band gap of 2.00 eV, of which a film 500 nm thick on a mirror, with no reflection at its front, absorbs 7.9. With only the radiative loss of a perfect absorber with that gap, a film's efficiency would be 12.3%.", "Spin–orbit coupling, which is left out, narrows the least direct gap by 0.55 eV, and may move the onsets by as much. The absorption at 589 nm could then be much stronger. A solar cell's efficiency could be far from this one."]}, "run_times": {"this_property": ["HSE06 single point with band energies (5 atoms, 64 k-points, bands at 4 k-points): 11 s on 16 vCPUs (AMD EPYC).", "r²SCAN+rVV10 single point with independent-particle optics (5 atoms, 100 k-points, 58 bands, k·p interpolation between the k-points): 34 s on 4 vCPUs (Intel Xeon).", "r²SCAN+rVV10 single point with independent-particle optics (5 atoms, 100 k-points, 1 k-point for the optics, 11 empty bands): 17 s on 4 vCPUs (Intel Xeon).", "Together these used 6.3 vCPU-minutes."]}}